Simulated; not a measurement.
{"formula": "Sc2S3", "space_group": "Fddd", "property": "self-trapping of a carrier as a small polaron", "of": {"carrier": "electron"}, "method": {"name": "r²SCAN supercell at one k-point, searched from several distortions in PBEsol, with the carrier's self-interaction avoided by taking its energy from an orbital of the distorted, neutral cell and its forces from a run with a twentieth of it", "program": "VASP 6.6.1, with our DFT code for the permittivities", "known_error": "In 34 cases in oxides and halides, of which only three were free holes, it agreed with measurement on whether a carrier traps itself."}, "notes": ["A starting distortion around a single atom was calculated for Sc, and for no other element.", "The remaining notes are on the crystal's structure and ground state.", "The gap in r²SCAN is typically 20 to 30% too narrow, by our tests."], "structure": {"origin_choice": 2, "cell": {"a": 7.414, "b": 10.418, "c": 22.121}, "sites": [["Sc", "16g", 0.125, 0.125, 0.0414], ["Sc", "16g", 0.125, 0.125, 0.3775], ["S", "16e", 0.3654, 0.125, 0.125], ["S", "32h", 0.1166, 0.3702, 0.2056]], "relaxed_in": "r²SCAN", "starting_structure": "a calculated one from the Materials Project"}, "values": {"trapping_energy_eV": 0.0}, "ground_state": {"method": "r²SCAN", "program": "our DFT code", "energy_above_hull_meV_per_atom": 0, "magnetic_order": "none"}, "notes_on_the_results": {"notes": ["The supercell has 60 atoms, and its images lie 10.4 Å apart. In that cell, at one mean-value k-point, away from Γ, VASP relaxed three starting distortions with PBEsol, in which none bound the electron, and then the likeliest of them with r²SCAN. In r²SCAN, at that k-point, the undistorted cell's lowest empty orbital is 93% on Sc and 7% on S, counting only what lies within spheres about the atoms, which would miss much of it if it is s-like.", "No self-trapped electron was found. From the likeliest starting structure it spread too far to count as localised in both functionals, even when the forces that it exerts on the atoms were artificially increased. So the trapping energy is given as 0. A large polaron, wider than the cell, isn't ruled out."]}, "run_times": {"this_property": ["Our DFT code, r²SCAN single point (20 atoms, 24 k-points): 10 s on 4 vCPUs (AMD EPYC).", "Our DFT code, r²SCAN DFPT Γ-point phonons, permittivity and Born charges with their ground state (20 atoms, 48 k-points, further k-points of its own for the field's response): 70 s on 16 vCPUs (AMD EPYC).", "pydefect, finite-size charge corrections: 2 s on 4 vCPUs (AMD EPYC)."]}}